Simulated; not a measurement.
{"formula": "MgV2O4", "space_group": "Cm", "property": "magnetic ordering temperature, exchange couplings and magnons", "method": {"name": "r²SCAN linear response, with a classical Monte Carlo", "program": "The DFT code and UppASD 6.0.2"}, "notes": ["The spins are turned slightly, with all the electrons free to relax, and the energy is mapped on E = −Σ J e·e over pairs of unit vectors, so a positive J favours parallel spins.", "The magnons are from linear spin-wave theory without anisotropy.", "The response leaves out the U with which the crystal was relaxed.", "The Curie–Weiss temperature is much rougher than an ordering temperature, and can have the wrong sign where couplings compete.", "A coupling's neighbours are the number of such pairs that an atom of its first site has, on average.", "With the same couplings, quantum spins S would have mean-field and Curie–Weiss temperatures (S + 1)/S times as large as these classical ones.", "An element's sites are numbered as they come in the structure.", "The remaining notes are on the crystal's structure and ground state.", "In our tests on oxides, the gap in r²SCAN with a U missed measured ones by 0.5 eV on average, and was about as often too wide as too narrow.", "r²SCAN+U can choose the wrong magnetic order, or give one to a crystal that really has none.", "With a U, an order of the d orbitals can distort a crystal far more than it really does."], "structure": {"cell": {"a": 10.288, "b": 5.924, "c": 5.953, "beta": 124.63}, "sites": [["Mg", "2a", 0, 0, 0], ["Mg", "2a", 0.3761, 0, 0.1272], ["V", "2a", 0.0006, 0, 0.4926], ["V", "2a", 0.6218, 0, 0.8655], ["V", "4b", 0.2474, 0.2461, 0.4946], ["O", "2a", 0.243, 0, 0.2673], ["O", "2a", 0.2435, 0, 0.7252], ["O", "2a", 0.7518, 0, 0.2578], ["O", "2a", 0.7535, 0, 0.73], ["O", "4b", 0.0106, 0.2313, 0.2664], ["O", "4b", 0.4907, 0.2645, 0.7328]], "relaxed_in": "r²SCAN+U (U = 1 eV on V)", "starting_structure": "a calculated one from the Alexandria database"}, "values": {"neel_temperature_K": null, "mean_field_temperature_K": 297, "curie_weiss_temperature_K": -67, "model_keeps_the_order": true, "magnon_bandwidth_meV": 97, "fastest_magnon_speed_km_per_s": 6.3, "slowest_magnon_speed_km_per_s": 0.79, "mean_spins_with_what_they_induce_μB": {"V2": 1.94, "V1": 1.81, "V3": 1.91}, "chief_couplings": [{"pair": "V3–V3", "distance_Å": 2.92, "neighbours": 1, "spins": "parallel", "J_meV": 13.1}, {"pair": "V3–V3", "distance_Å": 3.01, "neighbours": 1, "spins": "parallel", "J_meV": -0.35}, {"pair": "V3–V3", "distance_Å": 5.93, "neighbours": 2, "spins": "parallel", "J_meV": -1.6}, {"pair": "V3–V3", "distance_Å": 5.93, "neighbours": 2, "spins": "parallel", "J_meV": 0.5}, {"pair": "V3–V3", "distance_Å": 5.93, "neighbours": 2, "spins": "parallel", "J_meV": 0.0}, {"pair": "V1–V3", "distance_Å": 2.92, "neighbours": 2, "spins": "opposed", "J_meV": -22.5}, {"pair": "V1–V3", "distance_Å": 3.01, "neighbours": 2, "spins": "opposed", "J_meV": -26.5}, {"pair": "V2–V3", "distance_Å": 3.47, "neighbours": 2, "spins": "parallel", "J_meV": 12.5}, {"pair": "V2–V3", "distance_Å": 3.49, "neighbours": 2, "spins": "parallel", "J_meV": 2.8}, {"pair": "V2–V3", "distance_Å": 3.53, "neighbours": 2, "spins": "opposed", "J_meV": -1.4}, {"pair": "V2–V1", "distance_Å": 3.48, "neighbours": 2, "spins": "opposed", "J_meV": 8.7}]}, "measured": ["Measured on MgV2O4 (spinel, Fd-3m): Curie-Weiss temperature -750 K (approximate value)."], "ground_state": {"method": "r²SCAN+U", "program": "dft", "energy_above_hull_meV_per_atom": 38, "magnetic_order": "antiferromagnetic"}, "notes_on_the_results": {"notes": ["In this calculation it is an insulator.", "All of one atom's couplings add up to: V2 +15.3, V1 +84.5, V3 +74.7 meV. In such a sum each counts as positive where it favours this order. The model fades them out between 7 and 14 Å, and each sum is of the faded ones, though the chief couplings are given whole. In the model, parallel spins lie 41 meV per spin above this order, with the structure held.", "In the model this order is stable against every small turn, so no spiral, canting or other order lies lower.", "In a classical Monte Carlo (UppASD) it orders at 99 K, against 297 K in mean field. In one direction the order has next to no stiffness, so the Monte Carlo's figure depends much on the shape of the sample that was simulated, and isn't given as a value.", "The response is on a k-mesh of 108 points, with a smearing of 0.05 eV.", "The remaining notes are on the crystal's structure and ground state.", "The crystal's structure is within 0.1 Å of space group R3m.", "The crystal's relaxation began in space group R3m with 14 atoms in the primitive cell, and didn't keep that symmetry.", "The crystal lies 38 meV per atom above another structure of this formula, one from the Materials Project in space group I4_1/a."]}, "run_times": {"this_property": ["r²SCAN single point (28 atoms, 64 k-points, spin-polarised, light settings): 30 s on 16 vCPUs (AMD EPYC).", "r²SCAN single point with exchange couplings (28 atoms, 108 k-points, spin-polarised): 8.0 min on 16 vCPUs (Intel Xeon).", "UppASD, classical Heisenberg Monte Carlo temperature scan with the model's ground state and spin waves (8 spins and 1,266 couplings per cell, supercells of some thousands of spins): 5.2 min on 2 vCPUs (AMD EPYC).", "Together these used 2.4 vCPU-hours."]}}